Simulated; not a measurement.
{"formula": "C9H11ClN4", "space_group": "P-1", "property": "band gap under pressure", "method": {"name": "r²SCAN+rVV10, from cells of slightly less and more volume with the shape and atoms relaxed, at 0 K", "program": "dft", "known_error": "In our tests of r²SCAN on nine mostly stiff crystals without moments, the gap's dE/d ln V was on average 1.0 eV from the measured one and its dE/dP 7 meV per GPa, though a soft crystal's error per GPa can be many times that."}, "notes": ["Its molecules, chains or layers are only weakly bound to one another, so the modulus, and any slope per GPa, is rough.", "The remaining notes are on the crystal's structure and ground state.", "In a crystal of molecules, the gap in r²SCAN+rVV10 was typically 35 to 45% narrower than by G₀W₀ in our tests."], "caution": "Some of these results are doubtful; see the notes after them.", "structure": {"cell": {"a": 6.87, "b": 7.187, "c": 10.362, "alpha": 96.48, "beta": 106.86, "gamma": 93.19}, "sites": [["C", "2i", -0.0025, 0.2708, 0.1816], ["C", "2i", 0.1071, 0.5586, 0.7834], ["C", "2i", 0.3067, 0.8192, 0.2815], ["C", "2i", 0.3097, 0.3771, 0.1235], ["C", "2i", 0.335, 0.2873, 0.3469], ["C", "2i", 0.3479, 0.7171, 0.5057], ["C", "2i", 0.3534, 0.2005, 0.5532], ["C", "2i", 0.3679, 0.2153, 0.0385], ["C", "2i", 0.4316, 0.7801, 0.4073], ["H", "2i", 0.0386, 0.8466, 0.7689], ["H", "2i", 0.05, 0.7747, 0.928], ["H", "2i", 0.0712, 0.5234, 0.6732], ["H", "2i", 0.0595, 0.4364, 0.8242], ["H", "2i", 0.1966, 0.4552, 0.0595], ["H", "2i", 0.1828, 0.6971, 0.4836], ["H", "2i", 0.2337, 0.1192, 0.9826], ["H", "2i", 0.272, 0.5881, 0.8244], ["H", "2i", 0.4356, 0.269, 0.9652], ["H", "2i", 0.4422, 0.4759, 0.1771], ["H", "2i", 0.4785, 0.1362, 0.1035], ["N", "2i", 0.1983, 0.8498, 0.1788], ["N", "2i", 0.2192, 0.3125, 0.2237], ["N", "2i", 0.2381, 0.2332, 0.436], ["N", "2i", 0.4591, 0.6828, 0.6252], ["Cl", "2i", 0.231, 0.1274, 0.6656]], "relaxed_in": "r²SCAN+rVV10", "starting_structure": "a measured one from the Crystallography Open Database"}, "values": {"gap_slope_with_pressure_meV_per_GPa": -99.0, "gap_slope_with_log_volume_eV": 1.05, "least_direct_gap_slope_with_log_volume_eV": 0.97, "hydrostatic_bulk_modulus_GPa": 10.6}, "ground_state": {"method": "r²SCAN+rVV10", "program": "dft", "energy_above_hull_meV_per_atom": 252, "band_gap_eV": 3.13, "magnetic_order": "none"}, "notes_on_the_results": {"notes": ["With 2% less and more volume (steps of 0.02 in ln V), and the shape and atoms relaxed, the pressure changes by +0.23 and −0.19 GPa, which is a bulk modulus of 10.6 GPa. Each 1% of volume changes a by 0.39%, b by 0.36% and c by 0.30%, and the angles too.", "The r²SCAN+rVV10 gap changes by −22 meV when squeezed and by +20 meV when stretched, so dE/d ln V is 1.05 eV and dE/dP is −99.0 meV per GPa.", "The least direct gap changes by −20 meV when squeezed and by +19 meV when stretched, so its dE/d ln V is 0.97 eV and its dE/dP is −91.4 meV per GPa.", "A slope of under 1 eV in the volume is within the method's error, so even its sign is unsure.", "The remaining notes are on the crystal's structure and ground state.", "Its volume ends 5% smaller than in the measured structure from which it began. The calculation leaves out thermal and zero-point expansion."]}, "run_times": {"this_property": ["r²SCAN+rVV10 relaxation in a fixed cell, 11 runs (50 atoms, 96 k-points): from 22 s (1 step) to 98 s (10 steps) on 16 vCPUs, summing to 9.6 min.", "r²SCAN+rVV10 single point with band energies, 3 runs (50 atoms, 24 k-points, bands at 52 k-points): 13 to 27 s each on 16 vCPUs, summing to 55 s.", "Together these used 2.8 vCPU-hours."]}}